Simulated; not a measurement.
{"what": "The passage of one C atom through monolayer h-BN with a four-atom hole (one N and its three neighbours) whose 6 rim atoms each carry one H.", "series": ["Non-metal atoms through monolayer h-BN with a four-atom hole (one N and its three neighbours) whose 6 rim atoms each carry one H (the atom changes)", "C atoms through openings in monolayer h-BN (the opening changes)"], "method": "Plane-wave PAW DFT in VASP 6.6.1, with Gaussian smearing of 0.01 eV, and a correction of the energy for the cell's dipole. Structures, and every value that names no other method, are from r²SCAN+rVV10 on Γ alone, at its own lattice constant. Structures, paths and vibrations are on quicker settings (450 eV, coarser grids and softer datasets), and the values under energies are single points at 500 eV. At each minimum and top the next lower total moment was tried too. So was the next higher, if the free guest and the empty sheet have that much, if moments were opposed, or if the gap for turning a spin was under 1.2 eV. Where a low-lying state had two or more unpaired electrons on separate atoms, one start with those opposed was tried as well. The values of HSE06+D3(BJ), rev-vdW-DF2, RPBE+D3(0) are single points at those structures, from r²SCAN+rVV10's lowest spin state and any of another total within 0.4 eV, and not their own minima or saddles. D3 is added by the library dftd3, with no three-body term. The periodic cell is neutral, with one guest, and the sheet free-standing, with no substrate or field. Spin is collinear, with no spin–orbit coupling. Energies are static, with no zero-point or thermal terms, except where they say so.", "search": "The learned potential PET-MAD-S 1.6 proposed the structures: it dropped the atom on up to ten spots of each face (or of one, where they're alike) and put it at 16 random places in the sheet, all within 3.1 Å of the defect's middle, and relaxed 1 way through, of which 1 had its minima relaxed in DFT. The minima and tops given here were then relaxed in r²SCAN+rVV10, with every atom free and the cell fixed, by our own optimiser. A hop's images were roughly relaxed across it, each with a spring to its proposed place, and its saddle was then converged with no spring. A saddle's order was tested only in the guest's own vibrations. The atom was also dropped into the widest channel in r²SCAN+rVV10 itself, and straight over the potential's best landing if that lay within the sheet and no other drop had reached it. The path is the lowest over all those hops, which may be joined through copies by symmetry. Hops that looked far lower than the highest weren't climbed. No path was tried on which the atom stays behind in place of one of the sheet's, or carries one away, so a lower route may exist.", "lab_check": "This kind missed its only measured barrier: r²SCAN+rVV10 gives 4.2 eV for H through flat graphene, four times the 1.0 eV that one lab infers for it (Sun et al., arXiv:1912.09220), perhaps of another process. H's binding to graphene is within 3% of a value inferred from its lifetime on graphite, and Si's bond in graphene's vacancy within 4% of its imaged length. Six of seven observed sites or moments are right. The exception is H on h-BN, which is seen on B in a thin film, and here rests unbonded. Nothing is checked for the chalcogenides, or for a barrier at a defect.", "known_errors": "The search can miss a lower path or minimum. Two random cases that were searched again, harder and from another seed, gave the same within 1 meV, which is too few to say how often. The cell's size is still untested for atoms. The other functionals are at the main one's lattice constant, so part of their spread is strain. In graphene and h-BN, RPBE gains about 0.8 eV for each Å by which the sheet's bonds lengthen in all, which can be most of a low barrier, and rev-vdW-DF2 a third of that. ", "definitions": "A minimum counts if the guest has pulled none of the sheet's atoms from its place and lies within 3.9 Å of the defect's axis, or else only where no other was found. A landing is the lowest such one that an atom dropped from that side relaxed into, which can lie within the sheet, or any lower one on the paths at over 0.5 Å from the middle on that side, if the way from there has the same top. A barrier is the path's top over that landing, so it leaves out the energy to get away again afterwards. The binding energy is the free atom's and the empty sheet's, less that of the deepest minimum that counts, which needn't lie on the path. A height is over the sheet's middle plane, as that lies about the atom. ", "empty_sheet": {"cell": "B33N35H6", "lattice_constant_A": 2.498, "faces_are_alike": true, "widest_straight_channel_radius_to_the_nuclei_A": 1.78, "buckling_A": 1.87, "cell_moment_muB": 0, "gap_between_the_cells_levels_at_Γ_eV": {"r²SCAN+rVV10": 4.97, "HSE06+D3(BJ)": 5.49}, "about": "It was relaxed from the lowest form that an earlier search, in our DFT code, had found from starts near the plain cut. One whose atoms have hopped to other sites could be lower.", "largest_move_as_the_opening_relaxed_A": 1.53}, "free_atom_moment_muB": {"r²SCAN+rVV10": 2.0, "HSE06+D3(BJ)": 2.0, "rev-vdW-DF2": 2.0, "RPBE+D3(0)": 2.0}, "outcome": "From above the atom relaxes as far as it does from below, so no barrier was found on the way in. What holds it back is the depth of its minimum. Another drop stopped further out, at a height of 1.1 Å and 0.7 eV higher in r²SCAN+rVV10, and the hop in from there wasn't climbed. In r²SCAN+rVV10 the opening holds the atom 1.9 eV more tightly than the perfect sheet's face does, so getting away costs more than passing.", "energies": {"barrier_from_above_eV": {"r²SCAN+rVV10": 0.0}, "binding_energy_eV": {"r²SCAN+rVV10": 2.99, "HSE06+D3(BJ)": 3.06, "rev-vdW-DF2": 3.34, "RPBE+D3(0)": 3.18}, "deepest_minimum_over_an_adatom_on_the_perfect_sheet_eV": {"r²SCAN+rVV10": -1.93, "HSE06+D3(BJ)": -2.06, "rev-vdW-DF2": -2.19, "RPBE+D3(0)": -2.15}}, "agreement": {"binding_energy": "The 4 functionals span 0.35 eV (12% of r²SCAN+rVV10's value), and agree on the sign."}, "landing_from_above": {"height_A": -1.21, "nearest_neighbours_A": {"N": [1.3], "B": [1.52]}, "moment_in_the_guest's_paw_sphere_muB": 0.0, "guest_bader_charge_e": -0.2, "largest_move_of_a_sheet_atom_A": 2.49, "sheet_bonds_opened": ["B–N from 1.44 to 2.52 Å"], "cell_moment_muB": 0, "gap_between_the_cells_levels_at_Γ_eV": {"r²SCAN+rVV10": 2.19, "HSE06+D3(BJ)": 3.21}}, "held_in_the_widest_channel": {"about": "In r²SCAN+rVV10 on the quicker settings, with the atom held at the height at which that is narrowest, and all else roughly relaxed on a spring. It needn't be a minimum or a saddle.", "over_the_free_atom_eV": -0.02}, "lower_minimum_with_an_atom_of_the_sheet_out_of_its_place": {"under_the_deepest_that_counts_on_the_quicker_settings_eV": 1.39, "height_A": 1.1, "from_the_axis_A": 2.86, "nearest_neighbours_A": {"H": [1.11], "N": [1.27], "B": [1.58]}, "sheet_bonds_opened": ["B–N from 1.44 to 2.58 Å", "H–N from 1.01 to 2.03 Å"]}, "structures": {"about": "Cartesian positions in Å, from r²SCAN+rVV10, of the guest and then of 24 of the sheet's atoms about its way.", "cell": [[14.99, 0.0, 0.0], [-7.495, 12.982, 0.0], [0.0, 0.0, 14.0]], "empty": ["B -2.49 2.89 -0.25", "N -1.26 2.26 -0.65", "N -2.49 4.33 -0.12", "N 1.31 -2.20 0.04", "N 2.56 -0.04 -0.02", "B 0.00 2.96 -0.66", "N 1.26 2.32 -0.93", "B -1.24 5.06 -0.17", "N 0.00 4.36 -0.33", "B 2.51 2.92 -0.55", "N -4.99 -0.01 0.12", "N -3.77 -2.18 0.33", "B -3.75 0.71 0.25", "N -2.59 -0.04 0.66", "B -4.97 2.87 0.00", "N -3.71 2.14 0.00", "B -2.56 -1.48 0.67", "N -1.39 -2.25 0.94", "H -0.58 -1.80 1.33", "H -1.76 0.47 0.91", "H -1.29 1.28 -0.89", "H 1.27 1.39 -1.31", "H 1.70 0.47 0.15", "H 0.45 -1.71 -0.14"], "landing_from_above": ["C -2.07 2.30 -1.73", "B -2.71 2.85 -0.48", "N -0.84 2.46 -2.13", "N -2.56 4.30 -0.31", "N 1.29 -2.24 -0.20", "N 2.54 -0.06 -0.20", "B 0.21 3.07 -1.27", "N 1.45 2.40 -1.21", "B -1.29 5.00 -0.38", "N 0.00 4.33 -0.60", "B 2.58 2.93 -0.51", "N -5.03 -0.03 0.39", "N -3.80 -2.20 0.45", "B -3.78 0.71 0.38", "N -2.57 -0.04 0.56", "B -5.02 2.86 0.28", "N -3.77 2.14 0.22", "B -2.56 -1.47 0.62", "N -1.36 -2.23 0.82", "H -0.52 -1.76 1.09", "H -1.71 0.47 0.64", "H -0.61 2.23 -3.10", "H 1.55 1.53 -1.72", "H 1.66 0.43 -0.16", "H 0.44 -1.76 -0.44"]}, "run_times": ["r²SCAN+rVV10 relaxations of the perfect sheet's unit in VASP, at eight lattice constants (2 atoms): 412 s on 8 vCPUs (AMD EPYC).", "r²SCAN+rVV10 relaxation in VASP, with any trials of other spin states, 13 runs (74 to 75 atoms): 280 to 14,316 s each on 16 vCPUs (AMD EPYC).", "a search for resting places and paths, by the learned potential PET-MAD-S 1.6 (75 atoms): 1,451 s on 8 vCPUs (Intel Xeon).", "r²SCAN+rVV10 relaxation of one image across its path, in VASP (75 atoms): 3,048 s on 16 vCPUs (Intel Xeon).", "single points in VASP, with any trials of other spin states, by r²SCAN+rVV10, rev-vdW-DF2, RPBE+D3(0), 2 runs (74 to 75 atoms): 448 to 976 s each on 16 vCPUs (AMD EPYC).", "single points in VASP, with any trials of other spin states, by r²SCAN+rVV10, HSE06+D3(BJ), 2 runs (74 to 75 atoms): 251 to 643 s each on 32 vCPUs (Intel Xeon).", "single points in VASP, with any trials of other spin states, by r²SCAN+rVV10, rev-vdW-DF2, RPBE+D3(0) (1 atoms): 445 s on 8 vCPUs (AMD EPYC).", "single points in VASP, with any trials of other spin states, by r²SCAN+rVV10, HSE06+D3(BJ) (1 atoms): 322 s on 8 vCPUs (AMD EPYC).", "single points in VASP, with any trials of other spin states, by r²SCAN+rVV10 (1 atoms): 150 s on 8 vCPUs (AMD EPYC)."]}